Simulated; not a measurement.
{"series": "Steps on Al(111)", "what_changes": "the step's direction", "about": "These values are gathered from the members' own records, and the series may have further members that aren't given here. A pair of members is compared in the methods that have both. The methods disagree on it if two put it in opposite orders, each by more than any stated margin, and it's otherwise too close to tell if one is within that margin. Signs are counted likewise. A percentage is null where the mean size is within the margin. Agreement between methods doesn't show that they're right.", "quantities": [{"quantity": "the step's energy with the widest terraces calculated, in meV/Å", "methods_and_checks": ["Single points in VASP on PBEsol's structures, each stretched to the method's own bulk lattice, at 0 K and with no reconstruction. The slabs are about 24 Å thick, with 0.6 eV of smearing. The k-mesh is about 1.4 times as dense each way as our usual one. The method missed our check against eight measured ratios of step energies, with a median error of 14% in r²SCAN+rVV10."], "members": [{"member": "the A step (close-packed, with a square microfacet)", "note": "Of the (335) face: The thinner slab moves PBEsol's dipole of -0.042 debye by 0.012, so the dipoles are only rough. Of the (223) face: The thinner slab moves PBEsol's dipole of -0.041 debye by 0.020, so the dipoles are only rough. Of the (557) face: The thinner slab moves PBEsol's dipole of -0.038 debye by 0.022, so the dipoles are only rough. Of the (221) face: The thinner slab moves PBEsol's dipole of 0.016 debye by 0.014, so the dipoles are only rough. Of the (553) face: The thinner slab moves PBEsol's dipole of 0.019 debye by 0.017, so the dipoles are only rough. Of the (775) face: The thinner slab moves PBEsol's dipole of 0.023 debye by 0.025, so the dipoles are only rough. Of the (243) face: The thinner slab moves PBEsol's dipole of -0.060 debye by 0.018, so the dipoles are only rough. Of the (354) face: The thinner slab moves PBEsol's dipole of -0.055 debye by 0.033, so the dipoles are only rough. Of the (465) face: The thinner slab moves PBEsol's dipole of -0.053 debye by 0.042, so the dipoles are only rough.", "r²SCAN+rVV10": 93.5, "PBEsol": 84.1, "RPBE": 68.2, "LDA": 82.5}, {"member": "the B step (close-packed, with a triangular microfacet)", "note": "Of the (335) face: The thinner slab moves PBEsol's dipole of -0.042 debye by 0.012, so the dipoles are only rough. Of the (223) face: The thinner slab moves PBEsol's dipole of -0.041 debye by 0.020, so the dipoles are only rough. Of the (557) face: The thinner slab moves PBEsol's dipole of -0.038 debye by 0.022, so the dipoles are only rough. Of the (221) face: The thinner slab moves PBEsol's dipole of 0.016 debye by 0.014, so the dipoles are only rough. Of the (553) face: The thinner slab moves PBEsol's dipole of 0.019 debye by 0.017, so the dipoles are only rough. Of the (775) face: The thinner slab moves PBEsol's dipole of 0.023 debye by 0.025, so the dipoles are only rough. Of the (243) face: The thinner slab moves PBEsol's dipole of -0.060 debye by 0.018, so the dipoles are only rough. Of the (354) face: The thinner slab moves PBEsol's dipole of -0.055 debye by 0.033, so the dipoles are only rough. Of the (465) face: The thinner slab moves PBEsol's dipole of -0.053 debye by 0.042, so the dipoles are only rough.", "r²SCAN+rVV10": 95.8, "PBEsol": 89.8, "RPBE": 73.3, "LDA": 88.2}, {"member": "the open step along [11-2]", "note": "Of the (335) face: The thinner slab moves PBEsol's dipole of -0.042 debye by 0.012, so the dipoles are only rough. Of the (223) face: The thinner slab moves PBEsol's dipole of -0.041 debye by 0.020, so the dipoles are only rough. Of the (557) face: The thinner slab moves PBEsol's dipole of -0.038 debye by 0.022, so the dipoles are only rough. Of the (221) face: The thinner slab moves PBEsol's dipole of 0.016 debye by 0.014, so the dipoles are only rough. Of the (553) face: The thinner slab moves PBEsol's dipole of 0.019 debye by 0.017, so the dipoles are only rough. Of the (775) face: The thinner slab moves PBEsol's dipole of 0.023 debye by 0.025, so the dipoles are only rough. Of the (243) face: The thinner slab moves PBEsol's dipole of -0.060 debye by 0.018, so the dipoles are only rough. Of the (354) face: The thinner slab moves PBEsol's dipole of -0.055 debye by 0.033, so the dipoles are only rough. Of the (465) face: The thinner slab moves PBEsol's dipole of -0.053 debye by 0.042, so the dipoles are only rough.", "r²SCAN+rVV10": 102.7, "PBEsol": 95.2, "RPBE": 76.7, "LDA": 93.0}], "agreement": {"margin": 3.0, "all methods": {"on_each_member's_sign": {"agree": 3, "disagree": 0}, "on_each_pair's_order": {"agree": 2, "disagree": 0, "too_close_to_tell": 1}}, "PBEsol against r²SCAN+rVV10": {"on_each_member's_sign": {"agree": 3, "disagree": 0}, "on_each_pair's_order": {"agree": 2, "disagree": 0, "too_close_to_tell": 1}, "mean_difference": -7.63, "mean_absolute_difference_as_percent_of_the_mean_size": 7.8, "mean_absolute_difference_in_changes_between_members_as_percent_of_their_mean_size": 37.0}, "RPBE against r²SCAN+rVV10": {"on_each_member's_sign": {"agree": 3, "disagree": 0}, "on_each_pair's_order": {"agree": 2, "disagree": 0, "too_close_to_tell": 1}, "mean_difference": -24.6, "mean_absolute_difference_as_percent_of_the_mean_size": 25.3, "mean_absolute_difference_in_changes_between_members_as_percent_of_their_mean_size": 38.0}, "LDA against r²SCAN+rVV10": {"on_each_member's_sign": {"agree": 3, "disagree": 0}, "on_each_pair's_order": {"agree": 2, "disagree": 0, "too_close_to_tell": 1}, "mean_difference": -9.43, "mean_absolute_difference_as_percent_of_the_mean_size": 9.7, "mean_absolute_difference_in_changes_between_members_as_percent_of_their_mean_size": 37.0}}}]}